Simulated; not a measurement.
{"formula": "NdTaO4", "space_group": "P2/c", "property": "phonon spectrum", "method": {"name": "harmonic phonons by finite displacements in r²SCAN", "program": "Our DFT code for the forces and phonopy 4.13 for the interpolation, with our own scripts for the force constants and sums", "known_error": "In our tests of r²SCAN on insulators without moments, the highest optical frequency at Γ, without any longitudinal shift, was typically 1.3% from the measured one (91 crystals) and the entropy at 298 K 1.2% (62), with nine in ten within about 6 and 4%, but one soft polar mode was 30% too low."}, "notes": ["The force constants are from frozen waves at 8 distinct wavevectors, on a superlattice that is at least 10 Å across.", "The LO–TO splitting is from Born charges and ε∞ found by perturbation theory in our DFT code with r²SCAN.", "The optical frequencies at Γ are without the shift of the longitudinal modes.", "The sums over the modes are given whether or not the crystal survives to each temperature, and leave out anharmonicity and thermal expansion.", "The sums also lack the part of the 4f electrons that are held in the core.", "An instability between the calculated wavevectors could be missed, as could a weak one to a uniform strain.", "The Debye temperature is that of a Debye spectrum with the same mean frequency, and can lie far from the usual one, which rests on the sound waves.", "The dispersion's lines are in the reciprocal axes of the conventional cell, and run from Γ up to the wave that doubles the primitive cell. A point with * is interpolated, which is least sure for the lowest branches, and can make a real mode imaginary. At ζ = 0 the longitudinal modes have their shift for that direction.", "Wavevectors q are in the reciprocal axes of the conventional cell.", "Our tests of these vibrations against measurement had no crystal with a partly filled 4f shell in the core.", "The values leave out spin–orbit coupling.", "The remaining notes are on the crystal's structure and ground state.", "Nd is calculated as trivalent, with its 4f electrons held in the core, so their moment and levels are left out. Its PAW file is pslibrary's, regenerated with an added f projector that was set by agreement with VASP.", "The gap in r²SCAN is usually too narrow, but the 4f levels that are left out, above all Pr's and Tb's, can really lie inside a wide gap, and make the real one narrower still.", "The ground state's values with spin–orbit coupling are our DFT code's without it, plus the changes that VASP finds in r²SCAN, since our DFT code can't add it with our PAW files that hold 4f electrons in the core."], "values": {"has_imaginary_modes": false, "highest_frequency_cm-1": 827, "optical_frequencies_at_gamma_cm-1": [107, 118, 127, 149, 149, 151, 167, 174, 184, 203, 238, 256, 270, 270, 274, 293, 324, 331, 375, 402, 405, 411, 492, 499, 519, 526, 600, 637, 646, 650, 667, 788, 806], "highest_longitudinal_frequency_at_gamma_cm-1": 827, "frequencies_at_zone_boundary_cm-1": {"q = (0, 1/2, 0)": [69, 74, 82, 105, 108, 143, 151, 152, 161, 166, 169, 173, 233, 251, 258, 272, 284, 286, 319, 324, 327, 348, 429, 437, 444, 482, 486, 513, 518, 633, 655, 665, 667, 673, 817, 822], "q = (0, 0, 1/2)": [73, 73, 97, 97, 132, 132, 154, 154, 166, 166, 189, 189, 228, 228, 259, 259, 287, 287, 331, 331, 342, 342, 385, 385, 472, 472, 504, 504, 599, 599, 643, 643, 707, 707, 797, 797], "q = (1/2, 1/2, 0)": [75, 90, 103, 112, 114, 139, 154, 156, 159, 166, 181, 186, 230, 241, 256, 265, 285, 309, 318, 332, 380, 381, 405, 430, 436, 444, 496, 504, 613, 613, 616, 617, 644, 762, 786, 813], "q = (1/2, 0, 0)": [75, 83, 91, 95, 130, 130, 152, 164, 170, 171, 181, 182, 229, 232, 249, 259, 262, 263, 331, 334, 357, 384, 404, 424, 462, 462, 493, 506, 567, 598, 614, 633, 653, 799, 804, 813], "q = (1/2, 1/2, 1/2)": [84, 84, 96, 96, 112, 112, 126, 126, 191, 191, 201, 201, 245, 245, 252, 252, 300, 300, 337, 337, 364, 364, 421, 421, 448, 448, 498, 498, 588, 588, 630, 630, 698, 698, 798, 798], "q = (1/2, 0, 1/2)": [86, 86, 105, 105, 127, 127, 140, 140, 181, 181, 190, 190, 232, 232, 266, 266, 296, 296, 333, 333, 351, 351, 392, 392, 461, 461, 507, 507, 581, 581, 624, 624, 718, 718, 800, 800], "q = (0, 1/2, 1/2)": [100, 100, 107, 107, 136, 136, 142, 142, 167, 167, 188, 188, 239, 239, 266, 266, 301, 301, 313, 313, 358, 358, 425, 425, 445, 445, 492, 492, 560, 560, 640, 640, 707, 707, 815, 815]}, "dispersion_cm-1": {"(ζ, 0, 0)": {"ζ = 0": [0, 0, 0, 107, 118, 127, 149, 149, 151, 167, 184, 195, 231, 238, 256, 270, 270, 274, 324, 331, 359, 375, 402, 408, 411, 492, 499, 526, 552, 600, 637, 646, 667, 788, 806, 808], "ζ = 1/4*": [43, 45, 93, 114, 115, 128, 131, 151, 160, 177, 178, 197, 230, 234, 260, 265, 266, 269, 315, 340, 358, 380, 406, 418, 421, 490, 496, 514, 559, 598, 627, 640, 657, 797, 802, 811], "ζ = 1/2": [75, 83, 91, 95, 130, 130, 152, 164, 170, 171, 181, 182, 229, 232, 249, 259, 262, 263, 331, 334, 357, 384, 404, 424, 462, 462, 493, 506, 567, 598, 614, 633, 653, 799, 804, 813]}, "(0, ζ, 0)": {"ζ = 0": [0, 0, 0, 107, 118, 127, 149, 151, 158, 167, 174, 184, 203, 238, 270, 270, 274, 275, 293, 325, 331, 402, 405, 411, 464, 492, 499, 519, 531, 637, 646, 650, 667, 694, 806, 827], "ζ = 1/4*": [40, 46, 70, 99, 125, 126, 145, 155, 159, 163, 177, 181, 220, 243, 267, 270, 277, 279, 304, 325, 328, 375, 417, 423, 458, 489, 499, 516, 519, 634, 652, 654, 666, 685, 811, 826], "ζ = 1/2": [69, 74, 82, 105, 108, 143, 151, 152, 161, 166, 169, 173, 233, 251, 258, 272, 284, 286, 319, 324, 327, 348, 429, 437, 444, 482, 486, 513, 518, 633, 655, 665, 667, 673, 817, 822]}, "(0, 0, ζ)": {"ζ = 0": [0, 0, 0, 107, 118, 127, 149, 151, 155, 167, 177, 184, 204, 238, 256, 270, 270, 274, 324, 331, 333, 375, 402, 411, 457, 492, 499, 526, 596, 600, 637, 646, 667, 736, 788, 806], "ζ = 1/4*": [44, 47, 89, 112, 116, 124, 138, 145, 165, 179, 180, 184, 215, 243, 246, 269, 272, 298, 306, 335, 342, 361, 395, 397, 462, 488, 501, 511, 597, 601, 640, 645, 680, 729, 791, 803], "ζ = 1/2": [73, 73, 97, 97, 132, 132, 154, 154, 166, 166, 189, 189, 228, 228, 259, 259, 287, 287, 331, 331, 342, 342, 385, 385, 472, 472, 504, 504, 599, 599, 643, 643, 707, 707, 797, 797]}}, "density_of_states": {"bin_width_cm-1": 50, "percent_of_modes": [1, 7, 14, 12, 6, 10, 8, 5, 6, 6, 4, 3, 7, 3, 2, 2, 4]}, "mean_frequency_cm-1": 354, "mean_frequency_by_element_cm-1": {"Nd": 149, "Ta": 185, "O": 448}, "debye_temperature_of_the_mean_frequency_K": 679, "widest_gap_cm-1": 0, "zero_point_energy_meV_per_atom": 65.8, "vibrational_free_energy_meV_per_atom": {"50 K": 66, "100 K": 64, "200 K": 54, "298 K": 37, "600 K": -52, "1000 K": -225}, "vibrational_entropy_J_per_K_mol_atoms": {"50 K": 1.4, "100 K": 5.2, "200 K": 13.4, "298 K": 20.3, "600 K": 35.3, "1000 K": 47.4}, "isochoric_heat_capacity_J_per_K_mol_atoms": {"50 K": 3.2, "100 K": 8.4, "200 K": 15.4, "298 K": 19.1, "600 K": 23.1, "1000 K": 24.2}, "isochoric_specific_heat_at_298_K_J_per_g_K": 0.295, "mean_on_site_force_constant_N_per_m": {"Nd": 226, "Ta": 585, "O": 223}, "rms_displacement_along_one_axis_at_298_K_Å": {"Nd": 0.062, "Ta": 0.057, "O": 0.079}, "rms_displacement_along_one_axis_at_0_K_Å": {"Nd": 0.03, "Ta": 0.027, "O": 0.055}, "rms_displacement_by_axis_at_298_K_Å": {"Nd": {"a": 0.062, "b": 0.063, "c": 0.061}, "Ta": {"a": 0.058, "b": 0.06, "c": 0.053}, "O": {"a": 0.078, "b": 0.079, "c": 0.08}}}, "measured": ["Measured on NdTaO4 (C2/c): heat capacity 20.23 J/(K·mol of atoms) (powder, 298.15 K, adiabatic calorimetry).", "Measured on NdTaO4 (C2/c): heat capacity 121.4 J/(mol K), or 20.23 J/(K·mol of atoms) (powder, 298.15 K, adiabatic calorimetry)."], "structure": {"cell": {"a": 5.249, "b": 5.609, "c": 5.436, "beta": 96.68}, "sites": [["Nd", "2e", 0, 0.2357, 0.25], ["Ta", "2f", 0.5, 0.6875, 0.25], ["O", "4g", 0.2574, 0.0935, 0.6107], ["O", "4g", 0.2752, 0.4384, 0.9903]], "relaxed_in": "r²SCAN", "starting_structure": "a calculated one from the Materials Project"}, "ground_state": {"method": "r²SCAN", "program": "our DFT code", "energy_above_hull_meV_per_atom": 0, "magnetic_order_without_4f_moments": "none"}, "notes_on_the_results": {"notes": ["The zone's boundary is listed only where a wave doubles the cell. The softest mode there has 52% of its kinetic energy on Ta and 41% on Nd.", "The spectrum has no gap wider than 6 cm⁻¹."]}, "run_times": {"this_property": ["Our DFT code, r²SCAN single point, 85 runs: from 12 s (12 atoms, 64 k-points) to 36 s (24 atoms, 32 k-points) on 4 vCPUs (AMD EPYC), summing to 38 min.", "Our DFT code, r²SCAN DFPT permittivity and Born charges with their ground state (12 atoms, 60 k-points, 96-point k-mesh for the field's response in a reduced basis, 192-point k-mesh for the sum of the electric susceptibility): 97 s on 16 vCPUs (AMD EPYC).", "phonopy, phonon spectrum and thermal properties from given force constants (12 atoms): 4 s on 4 vCPUs (Intel Xeon).", "phonopy, phonon density of states from given force constants (12 atoms): 3 s on 4 vCPUs (Intel Xeon).", "phonopy, phonon dispersion from given force constants (12 atoms): 2 s on 4 vCPUs (Intel Xeon).", "Together these used 3.0 vCPU-hours."]}}